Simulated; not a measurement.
{"formula": "Li2CdPb", "space_group": "Fm-3m", "property": "pair of antisites", "of": {"defect": "Cd and Pb on each other's sites", "charge": 0}, "method": {"name": "r²SCAN supercell, relaxed in a fixed cell", "program": "dft", "known_error": "It wasn't checked against measurement; in our tests larger cells changed it by up to 0.52 eV, and may change it by more where the two atoms aren't neighbours or leave their sites."}, "notes": ["Two nearby atoms of unlike elements, from among Cd, Li and Pb, were exchanged in a supercell of 48 atoms that repeats every 9.6 Å, and all atoms were relaxed in the fixed cell.", "The values leave out spin–orbit coupling."], "values": {"energy_to_exchange_two_nearby_atoms_eV": 0.26}, "structure": {"cell": {"a": 6.798}, "sites": [["Li", "8c", 0.25, 0.25, 0.25], ["Cd", "4a", 0, 0, 0], ["Pb", "4b", 0.5, 0.5, 0.5]], "relaxed_in": "r²SCAN", "starting_structure": "a calculated one from the Materials Project"}, "ground_state": {"method": "r²SCAN", "program": "dft", "energy_above_hull_meV_per_atom": 11, "magnetic_order": "none"}, "notes_on_the_results": {"notes": ["The cheapest pair is Cd–Pb (3.40 Å), whose exchange takes 0.26 eV.", "The mean distance to the atoms that were nearest to each site goes from 2.94 to 2.97 Å with Pb on Cd's site (8 Li) and from 2.94 to 2.94 Å with Cd on Pb's site (8 Li).", "A learned potential (PET-OMat) gave DFT its first guesses, and found no other low minimum by pushing the atoms around this pair, leaving aside any in which it goes back. Also relaxed: Cd–Li (2.94 Å), 0.17 eV higher; Li–Pb (2.94 Å), 0.98 eV higher. Part of that comparison is only on the relaxation's coarser k-points.", "The remaining notes are on the crystal's structure and ground state.", "Spin–orbit coupling takes the ground state's density of states at the Fermi level from 0.30 to 0.24 per eV per atom."]}, "run_times": {"this_property": ["The learned potential PET-OMat, relaxations of a supercell with an antisite pair (48 atoms, 3 defect positions): 22 s on 16 vCPUs (Intel Xeon).", "r²SCAN relaxation in a fixed cell, 4 runs (48 atoms, 18 k-points): from 21 s (3 steps) to 45 s (5 steps) on 16 vCPUs (AMD EPYC), summing to 2.1 min.", "r²SCAN single point, 2 runs (4 atoms): 3 s (6×6×6 k-mesh) and 4 s (12×12×12 k-mesh) on 4 vCPUs (AMD EPYC).", "r²SCAN single point, 2 runs (48 atoms, 144 k-points): 1.7 to 2.4 min each on 16 vCPUs (AMD EPYC).", "Together these used 1.8 vCPU-hours.", "Its runs, timed or not, include those on the perfect crystal."]}}